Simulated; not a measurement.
{"formula": "MgV2O2F8", "space_group": "C2/m", "property": "relaxed structure and formation energy", "method": {"name": "r²SCAN+rVV10", "program": "dft", "known_error": "On layered crystals in our tests, it missed measured formation enthalpies by 0.08 eV per atom and volumes by 1.9% on average; but in 131 F-rich crystals, r²SCAN+rVV10, mostly without a U, made every volume smaller than the measured one, by 6% on average. Its competing phases and elements may have used any of our builds. Put on one zero, their energies agreed within 0.13 meV per atom in nine of ten, but about one magnetic run in fifty ended in another state."}, "notes": ["A learned potential took the relaxation's first steps, and DFT finished it. No distortion of lower symmetry was looked for, except any that an order of spins or orbitals brings, so the crystal may be unstable against one.", "The hull is built from a list of measured and predicted phases of these elements, in the same method. Most of those were relaxed by a learned potential and then loosely by DFT, which in a few left the potential's cell as it was.", "In our tests the cohesive energies of 22 transition metals missed by 0.4 eV per atom on average, and a compound carries its elements' errors in proportion.", "A label such as F1 counts that element's sites, in the structure's order.", "The formation energy is relative to hcp Mg, bcc V, O₂ molecules and F₂ molecules.", "Our list of phases has no other structure of this formula, so none was compared.", "In our tests on thirteen oxides of pentavalent V, the gap in r²SCAN was from 13% narrower than the measured one to 30% wider, and more often wider."], "structure": {"cell": {"a": 8.445, "b": 6.393, "c": 7.465, "beta": 117.15}, "sites": [["Mg", "2a", 0, 0, 0], ["V", "4i", 0.3114, 0, 0.7783], ["O", "4i", 0.2315, 0, 0.5455], ["F", "4i", 0.1139, 0, 0.8197], ["F", "4i", 0.452, 0, 0.138], ["F", "8j", 0.1686, 0.2191, 0.1657]], "relaxed_in": "r²SCAN+rVV10", "before_relaxation": {"source": "a guess, made by putting other elements into another crystal's structure, and relaxing or resizing it with learned potentials", "space_group": "C2/m", "cell": {"a": 8.494, "b": 6.375, "c": 7.555, "beta": 110.35}, "sites": [["Mg", "2a", 0, 0, 0], ["V", "4i", 0.3337, 0, 0.7898], ["O", "4i", 0.2792, 0, 0.5684], ["F", "4i", 0.1306, 0, 0.827], ["F", "4i", 0.4392, 0, 0.132], ["F", "8j", 0.1523, 0.2179, 0.1549]]}}, "values": {"formation_energy_eV_per_atom": -3.137, "energy_above_hull_meV_per_atom": 0, "cohesive_energy_eV_per_atom": 5.02, "band_gap_eV": 3.77, "gap_is_direct": true, "least_direct_gap_eV": 3.77, "density_g_per_cm3": 2.87, "volume_Å3_per_atom": 13.79, "magnetic_order": "none", "dimensions_of_bonding": 2, "is_polar": false, "nearest_neighbours_Å": {"V–O": 1.55, "V–F": 1.8, "Mg–F": 1.98}, "neighbours": {"Mg": "6 F at 1.98 Å [MgF₆ octahedron]", "V": "1 O at 1.55 Å and 5 F (1 at 1.80, 3 at 1.83 and 1 at 2.39 Å)", "O": "1 V at 1.55 Å", "F1": "1 V at 1.83 Å and 1 Mg at 1.98 Å", "F2": "2 V at 1.80 and 2.39 Å (107° apart)", "F3": "1 V at 1.83 Å and 1 Mg at 1.98 Å"}, "shortest_distances_of_other_pairs_Å": {"V–V": 3.39, "Mg–V": 3.62}, "lowest_mixture_of_other_formulas": [{"formula": "VOF3", "space_group": "P-1", "share_of_atoms": 0.769, "formation_energy_eV_per_atom": -2.891, "structure_is_from": "our own calculations"}, {"formula": "MgF2", "space_group": "P4_2/mnm", "share_of_atoms": 0.231, "formation_energy_eV_per_atom": -3.872, "structure_is_from": "the Materials Project"}], "energy_above_that_mixture_meV_per_atom": -20}, "notes_on_the_results": {"notes": ["Through its 6 F, Mg shares corners with 6 V. Through its 1 O and 5 F, V shares an edge with 1 V, and corners with 3 Mg.", "The strongest bonds, judged by their lengths, form layers, and the shortest contact between those is O–F at 2.95 Å.", "No moments survive from a start with parallel spins.", "The band gap is direct, at the zone-boundary point k = (0, 0, 0.5). The valence bands are as high at a point near k = (0, 0.18, 0.5), to within 0.01 eV. Here k is in the reciprocal axes of the conventional cell."]}, "run_times": {"relaxation_and_ground_state": ["The learned potential PET-OMat, first guess at the structure, which DFT may not use (13 atoms): 10 s on 4 vCPUs (AMD EPYC).", "r²SCAN+rVV10 single point (13 atoms, 48 k-points, spin-polarised): 16 s on 4 vCPUs (AMD EPYC).", "r²SCAN+rVV10 relaxation, 3 runs (13 atoms): from 6 s (60 k-points, 2 steps) to 11 s (48 k-points, 11 steps) on 16 vCPUs (AMD EPYC), summing to 25 s.", "r²SCAN+rVV10 single point with band energies, 2 runs (13 atoms, 60 k-points): 6 s (bands at 122 k-points) and 7 s (bands at 64 k-points) on 16 vCPUs (AMD EPYC).", "Together these used 12 vCPU-minutes."]}}